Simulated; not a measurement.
{"material": "amorphous Co₆₄P₂₂Nb₁₄", "nominal_atomic_percent": {"Co": 64.0, "Nb": 14.0, "P": 22.0}, "how_its_cells_were_made": "The learned potential PET-OMat-S 1.0 cooled 4 melts of about 100 atoms (starting temperature 1800 to 2100 K) at 20 to 23 K/ps, with its pressure corrected to DFT's, to 45% of their starting temperature, and then to 300 K in a few ps. VASP, in r²SCAN at one k-point, with collinear spin from a ferromagnetic start, then relaxed each glass's atoms and volume at 0 K. So fast a quench leaves more disorder than a real glass has, and the composition may really crystallise or unmix.", "cell": "Number 2 of 4. One cell's values scatter about the glass's.", "atoms_in_the_cell": {"Co": 64, "Nb": 14, "P": 22}, "structure": {"method": "A learned potential's quench, relaxed in r²SCAN by VASP.", "cubic_cell_side_angstrom": 10.569, "positions_angstrom": {"Co": [[4.94, 1.84, 5.26], [4.59, 8.39, 3.54], [3.7, 4.61, 8.18], [4.15, 2.37, 9.19], [1.2, 9.87, 9.38], [9.03, 10.23, 6.98], [9.97, 2.69, 1.77], [5.35, 0.1, 10.11], [10.4, 6.18, 5.41], [0.76, 1.62, 3.37], [3.26, 0.25, 8.33], [2.82, 3.93, 0.11], [8.6, 7.02, 3.98], [6.19, 5.84, 0.73], [2.57, 7.89, 1.89], [0.89, 8.63, 6.98], [6.1, 5.43, 8.8], [3.46, 9.01, 10.17], [1.37, 5.92, 1.07], [1.61, 3.87, 2.43], [10.28, 2.4, 7.52], [1.46, 1.92, 9.4], [8.01, 1.98, 8.14], [8.98, 6.62, 1.49], [10.16, 6.58, 7.94], [4.13, 10.03, 1.6], [6.92, 7.62, 2.04], [1.84, 5.72, 3.93], [1.18, 4.96, 9.18], [5.07, 5.76, 6.42], [10.15, 8.94, 4.79], [1.76, 10.1, 1.05], [2.24, 1.7, 5.34], [8.08, 6.58, 9.66], [3.22, 2.4, 3.32], [7.16, 3.83, 10.22], [6.61, 1.79, 3.3], [10.06, 4.94, 2.88], [9.45, 4.64, 0.35], [5.83, 8.11, 5.83], [1.96, 3.26, 7.41], [2.48, 10.44, 3.42], [10.21, 1.14, 5.45], [0.22, 8.2, 0.77], [6.17, 8.23, 10.15], [2.1, 8.18, 4.58], [8.66, 4.45, 8.53], [0.26, 7.16, 3.04], [1.2, 0.61, 7.27], [6.6, 3.86, 5.02], [6.08, 10.27, 4.63], [8.75, 3.74, 6.29], [7.53, 8.38, 7.9], [9.05, 8.95, 2.47], [8.51, 10.47, 4.22], [9.48, 2.48, 9.9], [7.52, 1.67, 0.73], [1.48, 7.47, 9.3], [5.0, 9.17, 8.13], [1.97, 1.83, 1.31], [5.6, 0.96, 7.65], [9.65, 8.71, 9.11], [7.74, 10.39, 9.48], [9.02, 2.72, 4.03]], "Nb": [[3.83, 9.96, 5.84], [3.84, 5.29, 2.11], [4.87, 2.26, 1.23], [9.89, 0.12, 0.67], [7.57, 4.02, 2.16], [3.77, 6.53, 9.81], [0.68, 3.67, 4.95], [7.51, 1.57, 5.77], [6.01, 3.51, 7.41], [6.05, 6.08, 3.92], [2.1, 6.19, 6.8], [6.6, 10.13, 1.88], [7.69, 6.05, 6.62], [3.65, 4.12, 5.26]], "P": [[2.85, 8.62, 8.03], [8.25, 8.62, 0.34], [0.08, 4.61, 7.21], [9.95, 0.55, 8.78], [4.78, 7.82, 1.31], [0.73, 3.46, 0.29], [6.69, 9.96, 6.74], [3.76, 6.76, 4.84], [4.6, 0.59, 3.38], [10.27, 6.48, 10.07], [3.71, 1.99, 7.01], [5.25, 3.6, 3.35], [7.09, 8.53, 3.99], [1.29, 10.19, 5.3], [8.48, 4.9, 4.43], [9.29, 8.01, 6.59], [4.9, 4.31, 10.26], [3.21, 0.76, 10.47], [0.69, 9.28, 2.75], [6.33, 1.91, 9.5], [8.6, 1.2, 2.54], [5.69, 7.23, 7.91]]}}, "density": {"method": "The volume that VASP's r²SCAN gave after the learned potential's quench.", "known_error": "Against 31 measured amorphous metals it was 3% high on average, and its root-mean-square error in a change was 9%.", "g_per_cm3": 8.09}}